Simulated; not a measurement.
{"formula": "CeNiRuGe2", "space_group": "P4/nmm", "property": "Mössbauer parameters", "of": {"nucleus": "99Ru"}, "method": {"name": "r²SCAN", "program": "dft", "known_error": "In our tests its isomer shifts missed 11 measured ones by 0.06 mm/s on average, of a range of 1.9."}, "notes": ["The parameters are for atoms at rest. Velocities are for the γ ray of 89.4 keV. The coupling is eQVzz, for the excited level's tabulated quadrupole moment Q of +231 mb (Stone, IAEA, INDC(NDS)-0833, 2021).", "The hyperfine field rests on the calculated magnetic order, leaves out its orbital and dipolar parts, which can be as large, and isn't given as a value. In our tests on two oxides, with parallel spins, it was 0.9 and 2.9 times the measured one.", "The isomer shift is against Ru metal, from the density at the nucleus by a straight line that is fitted to the measured shifts of 11 sites. Four of those are complex ions, which we calculated in salts of our own choice. We haven't compared this nucleus's calculated couplings with measured ones.", "Spin–orbit coupling is left out, which can move the gradients at and beside Ce. In our tests it moved some heavy elements' by next to nothing, and Bi's in Bi₂Se₃ by over half.", "The gradients are those of the magnetic state, whose order, uneven filling of the orbitals or slight distortion can give a site a gradient or an asymmetry that the structure's symmetry forbids.", "The remaining notes are on the crystal's structure and ground state.", "r²SCAN leaves the 4f electron of trivalent Ce at the Fermi level, which can make an insulator a metal. A partly filled 4f shell has several states in r²SCAN, and a calculation can end in one that is up to 0.1 eV per atom above the lowest.", "r²SCAN can give a metal moments that are too large, or that the real one lacks, and can choose the wrong order."], "structure": {"origin_choice": 2, "cell": {"a": 4.255, "c": 9.467}, "sites": [["Ce", "2c", 0.25, 0.25, 0.25], ["Ni", "2c", 0.25, 0.25, 0.6173], ["Ru", "2a", 0.75, 0.25, 0], ["Ge", "2b", 0.75, 0.25, 0.5], ["Ge", "2c", 0.25, 0.25, 0.8692]], "relaxed_in": "r²SCAN", "starting_structure": "a guess, made by putting other elements into another crystal's structure, and relaxing or resizing it with learned potentials"}, "values": {"sites": {"Ru": {"isomer_shift_mm_per_s": -0.37, "quadrupole_coupling_mm_per_s": 0.64, "Vzz_1e21_V_per_m2": 8.31, "asymmetry": 0, "Vzz_axis": "along c", "contact_hyperfine_field_T": null}}}, "ground_state": {"method": "r²SCAN", "program": "dft", "energy_above_hull_meV_per_atom": 2, "magnetic_order": "antiferromagnetic"}, "notes_on_the_results": {"notes": ["At Ru the calculation gives a contact hyperfine field of size 0.7 T.", "By Löwdin's projections, Ru's d orbitals hold 7.46 electrons, and dxy + dx²−y² − (dxz + dyz)/2 − dz² is −0.18, with z along the axis of Vzz. These counts move charge from anions to cations, so they compare only between sites with like neighbours, and to about 0.03 electron. A positive imbalance makes Vzz more positive, but uneven p orbitals, which aren't counted, often outweigh it."]}, "run_times": {"this_property": ["r²SCAN single point with electric field gradients, 2 runs (20 atoms, spin-polarised): 46 s (256 k-points) and 2.0 min (576 k-points) on 16 vCPUs (AMD EPYC).", "r²SCAN single point (20 atoms, 256 k-points, spin-polarised): 1.9 min on 16 vCPUs (Intel Xeon).", "Together these used 75 vCPU-minutes."]}}